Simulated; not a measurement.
{"formula": "Ba5TeS4", "space_group": "C2/m", "property": "orbital make-up of the electronic states", "method": {"name": "r²SCAN+rVV10, with Löwdin's projections of the states", "program": "our DFT code", "known_error": "In our tests on 61 crystals, our DFT code and VASP agreed within 0.05 eV on a centre and 1 point on a share nine times in ten, but another choice of orbitals often changes a share by 10 to 60% of itself, and typically moves a centre by 0.1 eV, or by 0.3 for an early metal's d and 0.7 for a metal's p."}, "notes": ["Our DFT code projects the states on free atoms' orbitals, made orthogonal by Löwdin's method, and our own script averages over energy, so counts and shares are approximate.", "A shell's centre is the mean energy of the middle 80% of its filled states, over all its element's atoms, and its marks are the means around their 10% and 90% points. Its count includes its share of the bonds, so a formally empty shell has one too.", "Energies are from the valence-band top, and states are counted down to −17 eV. A shell may have gaps between its marks, so its centre is a mean and needn't be a level. Weight in a distant band can pull a mark far out, and the centre too.", "The shares of the highest filled and the lowest empty state are means over any states that are degenerate with them. Those within 0.3 eV can differ, since a flatter band nearby can outweigh that state.", "The rest of the states lies in shells that aren't named, such as most elements' outer s, or in no orbital, as between the atoms. Most metals' empty p shells aren't projected on, so their neighbours' counts and shares take in part of that weight.", "The empty d shell of Ba is projected on for the shares, and not for the counts.", "The d shell of Ba is wide enough to take in part of the neighbours' states, so its weight in the filled states can be too high.", "These states are calculated without spin–orbit coupling, which would split Ba 5p and Te 5p.", "The remaining notes are on the crystal's structure and ground state.", "The gap in r²SCAN+rVV10 is typically 20 to 30% too narrow, by our tests.", "With spin–orbit coupling a gap in r²SCAN+rVV10 is usually too narrow, so it needn't be nearer the real one than the gap without."], "structure": {"cell": {"a": 15.266, "b": 4.602, "c": 11.308, "beta": 119.46}, "sites": [["Ba", "2a", 0, 0, 0], ["Ba", "4i", 0.2048, 0, 0.8124], ["Ba", "4i", 0.3913, 0, 0.6101], ["Te", "2c", 0, 0, 0.5], ["S", "4i", 0.2019, 0, 0.2937], ["S", "4i", 0.4029, 0, 0.0996]], "relaxed_in": "r²SCAN+rVV10", "starting_structure": "a calculated one from the Alexandria database"}, "values": {"filled_shells": {"Ba 5p": {"electrons_per_atom": 6.0, "centre_eV": -12.15, "lower_mark_eV": -12.7, "upper_mark_eV": -11.2}, "Te 5s": {"electrons_per_atom": 1.8, "centre_eV": -9.07, "lower_mark_eV": -10.8, "upper_mark_eV": -9.0}, "Te 5p": {"electrons_per_atom": 5.4, "centre_eV": -0.78, "lower_mark_eV": -1.7, "upper_mark_eV": -0.3}, "S 3p": {"electrons_per_atom": 5.5, "centre_eV": -1.27, "lower_mark_eV": -1.9, "upper_mark_eV": -0.8}}, "shares_within_0.3_eV_of_the_valence_band_top_percent": {"Te 5p": 69, "S 3p": 16, "Ba 5d": 12, "the rest": 3}, "shares_within_0.3_eV_of_the_conduction_band_bottom_percent": {"Ba 5d": 95, "S 3p": 2, "Te 5p": 1, "the rest": 3}, "shares_of_the_highest_filled_state_percent": {"Te 5p": 70, "S 3p": 21, "Ba 5d": 7, "the rest": 3}, "shares_of_the_lowest_empty_state_percent": {"Ba 5d": 98, "the rest": 2}}, "ground_state": {"method": "r²SCAN+rVV10", "program": "our DFT code", "energy_above_hull_meV_per_atom": 28, "magnetic_order": "none"}, "notes_on_the_results": {"notes": ["The highest energy at which Ba 5p holds most of the states is −11.92 eV, and the next band begins 0.85 eV above that."]}, "run_times": {"this_property": ["Our DFT code, r²SCAN+rVV10 single point with density of states, 2 runs (10 atoms, 6×6×6 k-mesh, 13×13×13 k-mesh for the density of states): 88 to 90 s each on 16 vCPUs (AMD EPYC).", "Of these, the runs added for the analysis of the shells (methods run: r²SCAN+rVV10) used 23 vCPU-minutes.", "Of these, the runs added for the analysis of the band edges (methods run: r²SCAN+rVV10) used 24 vCPU-minutes.", "A calculation may also rest on runs that weren't added for it."]}}